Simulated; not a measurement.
{"formula": "Sb2S3", "space_group": "Pnma", "property": "the band gap as a Kohn–Sham gap plus an explicit derivative discontinuity", "method": {"name": "the GLLB-SC potential, starting from the crystal as relaxed in r²SCAN+rVV10", "program": "GPAW 26.7.0", "run_in": "GLLB-SC", "in_general": "Kuisma and colleagues' potential (2010) models exact exchange, and jumps when an electron is added. It runs self-consistently on the ground state's structure, in any antiferromagnetic order, without spin–orbit coupling. Against measured gaps (Tran and Blaha's list, 2017), at measured cells, ours err by 0.35 eV without bias for 29 common s–p semiconductors. They average 0.8 eV too high for 19 wide-gap insulators, and 0.9 too low for four copper(I) compounds. GPAW gives the levels and the discontinuity, and our own scripts find the band edges. Any check in JDFTx uses pseudopotentials from an atomic solver of our own, since it can't read GPAW's files."}, "values": {"band_gap_in_GLLB-SC_in_eV": 2.21, "excess_of_the_least_direct_gap_over_the_band_gap_in_GLLB-SC_in_eV": 0.12}, "structure": {"cell": {"a": 11.479, "b": 3.842, "c": 11.214}, "sites": [["Sb", "4c", 0.0289, 0.25, 0.1732], ["Sb", "4c", 0.3526, 0.25, 0.965], ["S", "4c", 0.0496, 0.25, 0.6223], ["S", "4c", 0.2046, 0.25, 0.3091], ["S", "4c", 0.376, 0.25, 0.5608]], "relaxed_in": "r²SCAN+rVV10", "starting_structure": "a measured one from the Crystallography Open Database"}, "notes_on_the_results": {"notes": ["Band gap in GLLB-SC, by GPAW, on the structure that r²SCAN+rVV10 gave: 2.21 eV, indirect, from Γ to a point near k = (0, 0, 0.44). At their nearest, the two edges' k-points lie 0.25 Å⁻¹ apart. The least direct gap is 2.34 eV, at a point near k = (0, 0, 0.13). Here k is in the reciprocal axes of the conventional cell.", "The Kohn–Sham levels lie 1.56 eV apart, and the derivative discontinuity raises the empty ones by 0.66 eV.", "Band gap in r²SCAN+rVV10 itself, by our DFT code in the ground state: 1.47 eV, indirect, from Γ to the zone-boundary point k = (0, 0, 0.5)."]}, "run_times": {"this_calculation": ["GPAW, GLLB-SC ground state and band-edge search (20 atoms, 20 k-points): 19 min on 16 vCPUs (AMD EPYC)."]}}